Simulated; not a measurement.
{"formula": "Mo2IrB2", "space_group": "Immm", "property": "orbital make-up of the electronic states", "method": {"name": "r²SCAN, with Löwdin's projections of the states", "program": "our DFT code", "known_error": "In our tests on 61 crystals, our DFT code and VASP agreed within 0.05 eV on a centre and 1 point on a share nine times in ten, but another choice of orbitals often changes a share by 10 to 60% of itself, and typically moves a centre by 0.1 eV, or by 0.3 for an early metal's d and 0.7 for a metal's p."}, "notes": ["Our DFT code projects the states on free atoms' orbitals, made orthogonal by Löwdin's method, and our own script averages over energy, so counts and shares are approximate.", "A shell's centre is the mean energy of the middle 80% of its filled states, over all its element's atoms, and its marks are the means around their 10% and 90% points. Its count includes its share of the bonds, so a formally empty shell has one too.", "Energies are from the Fermi level, and states are counted down to −12 eV, or −17 for Mo 4d and B 2p. A shell may have gaps between its marks, so its centre is a mean and needn't be a level. Weight in a distant band can pull a mark far out, and the centre too.", "Densities of states are of both spins, and are converged to about 5%, except beside narrow peaks and in dips. Those at the Fermi level are averaged over about 0.1 eV, so beside a steep edge they take in its tail.", "The rest of the states lies in shells that aren't named, such as most elements' outer s, or in no orbital, as between the atoms. Most metals' empty p shells aren't projected on, so their neighbours' counts and shares take in part of that weight.", "These states are calculated without spin–orbit coupling, which would split Ir 5d."], "caution": "The crystal's structure or ground state is in some doubt; see the notes after the results.", "values": {"filled_shells": {"Mo 4d": {"electrons_per_atom": 5.1, "centre_eV": -3.44, "lower_mark_eV": -7.3, "upper_mark_eV": -0.8}, "Ir 5d": {"electrons_per_atom": 7.7, "centre_eV": -4.31, "lower_mark_eV": -7.1, "upper_mark_eV": -1.1}, "B 2p": {"electrons_per_atom": 2.5, "centre_eV": -5.22, "lower_mark_eV": -8.7, "upper_mark_eV": -2.0}}, "states_at_the_fermi_level_per_eV_per_atom": 0.45, "mean_states_per_eV_per_atom_in_ranges_from_the_fermi_level": {"−1.5 to 0 eV": 0.49, "−0.3 to 0 eV": 0.39, "0 to 0.3 eV": 0.44, "0 to 1.5 eV": 0.57}, "shares_at_the_fermi_level_percent": {"Mo 4d": 66, "Ir 5d": 24, "B 2p": 7, "the rest": 4}, "states_at_the_fermi_level_per_eV_per_atom_of_its_element": {"Mo 4d": 0.74, "Ir 5d": 0.53, "B 2p": 0.078}}, "structure": {"cell": {"a": 3.237, "b": 4.729, "c": 7.364}, "sites": [["Mo", "4i", 0, 0, 0.3054], ["Ir", "2b", 0, 0.5, 0.5], ["B", "4g", 0, 0.3112, 0]], "relaxed_in": "r²SCAN", "starting_structure": "a guess, made by putting other elements into another crystal's structure, and relaxing or resizing it with learned potentials"}, "ground_state": {"method": "r²SCAN", "program": "our DFT code", "energy_above_hull_meV_per_atom": 49, "magnetic_order": "none"}, "notes_on_the_results": {"notes": ["Within 1.5 eV of the Fermi level the density of states, per eV and atom and averaged over about 0.1 eV, is highest (0.98) at +1.45 eV. Within 1.5 eV of the Fermi level it is lowest (0.36) at −0.25 eV.", "The remaining notes are on the crystal's structure and ground state.", "Another structure of this formula, a measured one (COD 1510720) in space group Pnnm, lies 6 meV per atom below the crystal."]}, "run_times": {"this_property": ["Our DFT code, r²SCAN single point with density of states (5 atoms, 13×13×13 k-mesh, 24×24×24 k-mesh for the density of states): 28 s on 16 vCPUs (Intel Xeon)."]}}